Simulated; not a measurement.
{"formula": "HgCoBr4", "space_group": "P-42c", "property": "electric field gradients and quadrupole couplings", "method": {"name": "r²SCAN+U+rVV10 (U = 2.3 eV on Co)", "program": "dft", "known_error": "These runs use the DFT code's usual PAW data, as the ground state did."}, "notes": ["The gradients are for atoms at rest. Vzz is the tensor's principal value of largest size. A coupling is the size of eQVzz/h, for the isotope's tabulated quadrupole moment Q (Stone, IAEA, INDC(NDS)-0833, 2021).", "Spin–orbit coupling is left out, which can move the gradients at and beside Hg. In our tests it moved some heavy elements' by next to nothing, and Bi's in Bi₂Se₃ by over half.", "We haven't compared a gradient at Hg with measurement, so the known error doesn't cover it.", "The gradients are those of the magnetic state, whose order, uneven filling of the orbitals or slight distortion can give a site a gradient or an asymmetry that the structure's symmetry forbids. Where it makes a site's atoms differ, the largest is given. An NQR line leaves out the hyperfine field of that order, which would split it.", "The remaining notes are on the crystal's structure and ground state.", "In our tests on five chlorides and bromides, the gap in r²SCAN with a U was up to 1.5 eV too narrow.", "r²SCAN+U+rVV10 can choose the wrong magnetic order, or give one to a crystal that really has none."], "caution": "The crystal's structure or ground state is in some doubt; see the notes after the results.", "structure": {"cell": {"a": 5.78, "c": 11.129}, "sites": [["Hg", "2e", 0, 0, 0], ["Co", "2b", 0.5, 0, 0.25], ["Br", "8n", 0.2663, 0.2704, 0.6322]], "relaxed_in": "r²SCAN+U+rVV10 (U = 2.3 eV on Co)", "starting_structure": "a calculated one from the Alexandria database"}, "values": {"sites": {"Hg": {"Vzz_1e21_V_per_m2": 1.0, "asymmetry": 0.0, "Vzz_axis": "along c", "isotope": "201Hg", "quadrupole_coupling_size_MHz": 9.35, "highest_NQR_line_MHz": 4.68}, "Co": {"Vzz_1e21_V_per_m2": -1.26, "asymmetry": 0.31, "isotope": "59Co", "quadrupole_coupling_size_MHz": 12.8, "highest_NQR_line_MHz": 2.71}, "Br": {"Vzz_1e21_V_per_m2": -27.5, "asymmetry": 0.77, "isotope": "79Br", "quadrupole_coupling_size_MHz": 206, "highest_NQR_line_MHz": 113}}}, "ground_state": {"method": "r²SCAN+U+rVV10", "program": "dft", "energy_above_hull_meV_per_atom": 50, "magnetic_order": "ferromagnetic", "kind_of_order_is_decided_in_this_method": false}, "notes_on_the_results": {"notes": ["The remaining notes are on the crystal's structure and ground state.", "The magnetic order is undecided, since the lowest states are too close to rank with confidence.", "The gap depends on the order: in r²SCAN+U+rVV10 and on the same k-points, another state, with opposed spins and no net moment, has a gap that is 0.19 eV wider.", "The electrons with a U may settle in several states, and this is the lowest that a search found in this cell."]}, "run_times": {"this_property": ["r²SCAN+U+rVV10 single point with electric field gradients (12 atoms, 128 k-points, spin-polarised): 3.9 min on 4 vCPUs (Intel Xeon)."]}}